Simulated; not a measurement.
{"series": "AlN with 8 Ca on cation sites and 4 X on cation sites, in a cell of 48 formula units, stress-free", "what_changes": "the element X", "about": "These values are gathered from the members' own records, and the series may have further members that aren't given here. A pair of members is compared in the methods that have both. The methods disagree on it if two put it in opposite orders, each by more than any stated margin, and it's otherwise too close to tell if one is within that margin. Signs are counted likewise. A percentage is null where the mean size is within the margin. Agreement between methods doesn't show that they're right.", "quantities": [{"quantity": "the rock salt phase's energy over the wurtzite phase's, in meV per formula unit", "methods_and_checks": ["DFT, from structures that the learned potential PET-MAD proposed. Each semilocal functional has its own relaxations, and any other method is a single point on those of r²SCAN+rVV10. Rock salt's cations are always quasi-random. The nearest checks against measurements follow, for r²SCAN+rVV10. The dopant's share past which rock salt is lower than wurtzite, against where it first appears in films: 33% off on 4 values (mark 25%). This missed our marks. It's 49% against 35 to 40% in AlScN, 37% against 58% in ZnMgO, and 19% against 30% in AlCrN."], "members": [{"member": "Ta", "r²SCAN+rVV10": 259.4, "r²SCAN": 301.7, "PBEsol": 175.4, "LDA": 158.4, "HSE06": 267.1}, {"member": "V", "r²SCAN+rVV10": 283.0, "r²SCAN": 323.5, "PBEsol": 197.3, "LDA": 178.9, "HSE06": 300.4}], "agreement": {"margin": 2.0, "all methods": {"on_each_member's_sign": {"agree": 2, "disagree": 0}, "on_each_pair's_order": {"agree": 1, "disagree": 0}}, "r²SCAN against r²SCAN+rVV10": {"on_each_member's_sign": {"agree": 2, "disagree": 0}, "on_each_pair's_order": {"agree": 1, "disagree": 0}, "mean_difference": 41.4, "mean_absolute_difference_as_percent_of_the_mean_size": 15.3, "mean_absolute_difference_in_changes_between_members_as_percent_of_their_mean_size": 7.6}, "PBEsol against r²SCAN+rVV10": {"on_each_member's_sign": {"agree": 2, "disagree": 0}, "on_each_pair's_order": {"agree": 1, "disagree": 0}, "mean_difference": -84.8, "mean_absolute_difference_as_percent_of_the_mean_size": 31.3, "mean_absolute_difference_in_changes_between_members_as_percent_of_their_mean_size": 7.2}, "LDA against r²SCAN+rVV10": {"on_each_member's_sign": {"agree": 2, "disagree": 0}, "on_each_pair's_order": {"agree": 1, "disagree": 0}, "mean_difference": -103.0, "mean_absolute_difference_as_percent_of_the_mean_size": 37.8, "mean_absolute_difference_in_changes_between_members_as_percent_of_their_mean_size": 13.1}, "HSE06 against r²SCAN+rVV10": {"on_each_member's_sign": {"agree": 2, "disagree": 0}, "on_each_pair's_order": {"agree": 1, "disagree": 0}, "mean_difference": 12.6, "mean_absolute_difference_as_percent_of_the_mean_size": 4.6, "mean_absolute_difference_in_changes_between_members_as_percent_of_their_mean_size": 41.1}}}, {"quantity": "the wurtzite phase's gap, in eV", "methods_and_checks": ["DFT, from structures that the learned potential PET-MAD proposed. Each semilocal functional has its own relaxations, and any other method is a single point on those of r²SCAN+rVV10. The gap counts a defect's level. The nearest checks against measurements follow. The HSE06 gap, against AlScN, AlBN, AlYN and ZnMgO films: 12% off on 13 values (mark 10%); the changes are 39% off; 7 of 8 go the right way. This missed our marks."], "members": [{"member": "Ta", "r²SCAN+rVV10": 2.0, "r²SCAN": 2.01, "PBEsol": 1.69, "LDA": 1.67, "HSE06": 2.81}, {"member": "V", "r²SCAN+rVV10": 0.78, "r²SCAN": 0.79, "PBEsol": 0.64, "LDA": 0.61, "HSE06": 1.71}], "agreement": {"margin": 0.03, "all methods": {"on_each_member's_sign": {"agree": 2, "disagree": 0}, "on_each_pair's_order": {"agree": 1, "disagree": 0}}, "r²SCAN against r²SCAN+rVV10": {"on_each_member's_sign": {"agree": 2, "disagree": 0}, "on_each_pair's_order": {"agree": 1, "disagree": 0}, "mean_difference": 0.01, "mean_absolute_difference_as_percent_of_the_mean_size": 0.7, "mean_absolute_difference_in_changes_between_members_as_percent_of_their_mean_size": 0.0}, "PBEsol against r²SCAN+rVV10": {"on_each_member's_sign": {"agree": 2, "disagree": 0}, "on_each_pair's_order": {"agree": 1, "disagree": 0}, "mean_difference": -0.225, "mean_absolute_difference_as_percent_of_the_mean_size": 16.2, "mean_absolute_difference_in_changes_between_members_as_percent_of_their_mean_size": 13.9}, "LDA against r²SCAN+rVV10": {"on_each_member's_sign": {"agree": 2, "disagree": 0}, "on_each_pair's_order": {"agree": 1, "disagree": 0}, "mean_difference": -0.25, "mean_absolute_difference_as_percent_of_the_mean_size": 18.0, "mean_absolute_difference_in_changes_between_members_as_percent_of_their_mean_size": 13.1}, "HSE06 against r²SCAN+rVV10": {"on_each_member's_sign": {"agree": 2, "disagree": 0}, "on_each_pair's_order": {"agree": 1, "disagree": 0}, "mean_difference": 0.87, "mean_absolute_difference_as_percent_of_the_mean_size": 62.6, "mean_absolute_difference_in_changes_between_members_as_percent_of_their_mean_size": 9.8}}}, {"quantity": "the barrier to uniform reversal by the layered hexagonal structure, in meV per formula unit", "methods_and_checks": ["DFT, from structures that the learned potential PET-MAD proposed. Each semilocal functional has its own relaxations, and any other method is a single point on those of r²SCAN+rVV10. A barrier is its top over the starting state, so it leaves out the larger climb from any lower structure on the way. Barriers have no measured values. The nearest checks against measurements follow, for r²SCAN+rVV10. The steepest slope of a uniform reversal's energy against its polarisation, in stress-free cells, against alloy films' coercive fields: 4.0 times as large on 9 values (mark 50%). This missed our marks. In clamped AlScN it's 6 times. Films switch by nuclei and moving walls. That slope's relative changes, against those of coercive fields: the changes are 39% off; 12 of 14 go the right way. This met our marks."], "members": [{"member": "Ta", "r²SCAN+rVV10": 205.3, "r²SCAN": 215.8, "PBEsol": 161.1, "LDA": 154.3, "HSE06": 205.7}, {"member": "V", "r²SCAN+rVV10": 228.6, "r²SCAN": 239.8, "PBEsol": 181.8, "LDA": 173.7, "HSE06": 238.8}], "agreement": {"margin": 2.0, "all methods": {"on_each_member's_sign": {"agree": 2, "disagree": 0}, "on_each_pair's_order": {"agree": 1, "disagree": 0}}, "r²SCAN against r²SCAN+rVV10": {"on_each_member's_sign": {"agree": 2, "disagree": 0}, "on_each_pair's_order": {"agree": 1, "disagree": 0}, "mean_difference": 10.9, "mean_absolute_difference_as_percent_of_the_mean_size": 5.0, "mean_absolute_difference_in_changes_between_members_as_percent_of_their_mean_size": 3.0}, "PBEsol against r²SCAN+rVV10": {"on_each_member's_sign": {"agree": 2, "disagree": 0}, "on_each_pair's_order": {"agree": 1, "disagree": 0}, "mean_difference": -45.5, "mean_absolute_difference_as_percent_of_the_mean_size": 21.0, "mean_absolute_difference_in_changes_between_members_as_percent_of_their_mean_size": 11.2}, "LDA against r²SCAN+rVV10": {"on_each_member's_sign": {"agree": 2, "disagree": 0}, "on_each_pair's_order": {"agree": 1, "disagree": 0}, "mean_difference": -53.0, "mean_absolute_difference_as_percent_of_the_mean_size": 24.4, "mean_absolute_difference_in_changes_between_members_as_percent_of_their_mean_size": 16.7}, "HSE06 against r²SCAN+rVV10": {"on_each_member's_sign": {"agree": 2, "disagree": 0}, "on_each_pair's_order": {"agree": 1, "disagree": 0}, "mean_difference": 5.3, "mean_absolute_difference_as_percent_of_the_mean_size": 2.4, "mean_absolute_difference_in_changes_between_members_as_percent_of_their_mean_size": 42.1}}}, {"quantity": "the barrier on the lowest free path found, in meV per formula unit", "methods_and_checks": ["DFT, from structures that the learned potential PET-MAD proposed. Each semilocal functional has its own relaxations, and any other method is a single point on those of r²SCAN+rVV10. A barrier is its top over the starting state, so it leaves out the larger climb from any lower structure on the way. On a free path the rows of atoms needn't reverse in step, so its barrier depends on the cell's size. The main method is r²SCAN+rVV10. The other methods have only the saddle that is highest in the main one. Barriers have no measured values. The nearest checks against measurements follow, for r²SCAN+rVV10. The steepest slope of a uniform reversal's energy against its polarisation, in stress-free cells, against alloy films' coercive fields: 4.0 times as large on 9 values (mark 50%). This missed our marks. In clamped AlScN it's 6 times. Films switch by nuclei and moving walls. That slope's relative changes, against those of coercive fields: the changes are 39% off; 12 of 14 go the right way. This met our marks."], "members": [{"member": "Ta", "r²SCAN+rVV10": 70.7, "r²SCAN": 67.8, "PBEsol": 67.6, "LDA": 70.3, "HSE06": 68.1}, {"member": "V", "r²SCAN+rVV10": 74.0, "r²SCAN": 71.5, "PBEsol": 69.8, "LDA": 72.1, "HSE06": 71.7}], "agreement": {"margin": 2.0, "all methods": {"on_each_member's_sign": {"agree": 2, "disagree": 0}, "on_each_pair's_order": {"agree": 0, "disagree": 0, "too_close_to_tell": 1}}, "r²SCAN against r²SCAN+rVV10": {"on_each_member's_sign": {"agree": 2, "disagree": 0}, "on_each_pair's_order": {"agree": 1, "disagree": 0}, "mean_difference": -2.7, "mean_absolute_difference_as_percent_of_the_mean_size": 3.7, "mean_absolute_difference_in_changes_between_members_as_percent_of_their_mean_size": 12.1}, "PBEsol against r²SCAN+rVV10": {"on_each_member's_sign": {"agree": 2, "disagree": 0}, "on_each_pair's_order": {"agree": 1, "disagree": 0}, "mean_difference": -3.65, "mean_absolute_difference_as_percent_of_the_mean_size": 5.0, "mean_absolute_difference_in_changes_between_members_as_percent_of_their_mean_size": 33.3}, "LDA against r²SCAN+rVV10": {"on_each_member's_sign": {"agree": 2, "disagree": 0}, "on_each_pair's_order": {"agree": 0, "disagree": 0, "too_close_to_tell": 1}, "mean_difference": -1.15, "mean_absolute_difference_as_percent_of_the_mean_size": 1.6, "mean_absolute_difference_in_changes_between_members_as_percent_of_their_mean_size": 45.5}, "HSE06 against r²SCAN+rVV10": {"on_each_member's_sign": {"agree": 2, "disagree": 0}, "on_each_pair's_order": {"agree": 1, "disagree": 0}, "mean_difference": -2.45, "mean_absolute_difference_as_percent_of_the_mean_size": 3.4, "mean_absolute_difference_in_changes_between_members_as_percent_of_their_mean_size": 9.1}}}, {"quantity": "the polarisation that reverses by the layered hexagonal structure, in μC/cm²", "methods_and_checks": ["DFT, from structures that the learned potential PET-MAD proposed. Each semilocal functional has its own relaxations, and any other method is a single point on those of r²SCAN+rVV10. The nearest checks against measurements follow, for r²SCAN+rVV10. The polarisation, against the remanent one of AlScN, AlBN, AlYN, AlGdN, GaScN and ZnMgO films: 7% off on 15 values (mark 10%); the changes are 37% off; 6 of 6 go the right way. This met our marks."], "members": [{"member": "Ta", "r²SCAN+rVV10": 122.5, "r²SCAN": 122.4, "PBEsol": 121.4, "LDA": 122.9}, {"member": "V", "r²SCAN+rVV10": 126.5, "r²SCAN": 126.3, "PBEsol": 125.3, "LDA": 127.1}], "agreement": {"margin": 0.3, "all methods": {"on_each_member's_sign": {"agree": 2, "disagree": 0}, "on_each_pair's_order": {"agree": 1, "disagree": 0}}, "r²SCAN against r²SCAN+rVV10": {"on_each_member's_sign": {"agree": 2, "disagree": 0}, "on_each_pair's_order": {"agree": 1, "disagree": 0}, "mean_difference": -0.15, "mean_absolute_difference_as_percent_of_the_mean_size": 0.1, "mean_absolute_difference_in_changes_between_members_as_percent_of_their_mean_size": 2.5}, "PBEsol against r²SCAN+rVV10": {"on_each_member's_sign": {"agree": 2, "disagree": 0}, "on_each_pair's_order": {"agree": 1, "disagree": 0}, "mean_difference": -1.15, "mean_absolute_difference_as_percent_of_the_mean_size": 0.9, "mean_absolute_difference_in_changes_between_members_as_percent_of_their_mean_size": 2.5}, "LDA against r²SCAN+rVV10": {"on_each_member's_sign": {"agree": 2, "disagree": 0}, "on_each_pair's_order": {"agree": 1, "disagree": 0}, "mean_difference": 0.5, "mean_absolute_difference_as_percent_of_the_mean_size": 0.4, "mean_absolute_difference_in_changes_between_members_as_percent_of_their_mean_size": 5.0}}}]}